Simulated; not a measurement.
{"formula": "NiPd2Te4", "space_group": "C2/m", "property": "electric field gradients and quadrupole couplings", "method": {"name": "r²SCAN", "program": "our DFT code", "known_error": "In our tests on 74 crystals, 83 quadrupole couplings of various elements lay typically 10% from the measured ones, and within 25% four times in five, though small ones can be far off."}, "notes": ["The gradients are for atoms at rest. Vzz is the tensor's principal value of largest size. A coupling is the size of eQVzz/h, for the isotope's tabulated quadrupole moment Q (Stone, IAEA, INDC(NDS)-0833, 2021). A site's number counts its element's sites in the structure's order.", "Spin–orbit coupling is left out, which can move the gradients at and beside Te. In our tests it moved some heavy elements' by next to nothing, and Bi's in Bi₂Se₃ by over half.", "The gradient at Pd is what is left of large parts that cancel. In our repeats of gradients over 0.3 × 10²¹ V/m² that passed our other checks, our DFT code's and VASP's sizes differed by over a quarter at 3 of 36 sites of Pd and 12 of 55 of Pt.", "The gradient at Ni is less sure than the known error says. In our repeats of gradients over 0.3 × 10²¹ V/m² that passed our other checks, our DFT code's and VASP's sizes differed by over a quarter at 17 of 48 sites of Ni and 12 of 44 of Ir, against 4% of all others."], "caution": "Some of these results are doubtful; see the notes after them.", "values": {"sites": {"Ni": {"Vzz_1e21_V_per_m2": -3.42, "asymmetry": 0.63, "Vzz_axis": "at 81° to its shortest bond (to Te)", "isotope": "61Ni", "quadrupole_coupling_size_MHz": 13.4, "highest_NQR_line_MHz": 7.13}, "Pd": {"Vzz_1e21_V_per_m2": 1.35, "asymmetry": 0.56, "isotope": "105Pd", "quadrupole_coupling_size_MHz": 21.6, "highest_NQR_line_MHz": 6.14}, "Te1": {"Vzz_1e21_V_per_m2": -16.9, "asymmetry": 0.43}, "Te2": {"Vzz_1e21_V_per_m2": -12.5, "asymmetry": 0.29}}}, "structure": {"cell": {"a": 12.935, "b": 4.111, "c": 6.981, "beta": 122.87}, "sites": [["Ni", "2a", 0, 0, 0], ["Pd", "4i", 0.2583, 0, 0.244], ["Te", "4i", 0.1109, 0, 0.7743], ["Te", "4i", 0.3749, 0, 0.718]], "relaxed_in": "r²SCAN", "starting_structure": "a calculated one from the Alexandria database"}, "ground_state": {"method": "r²SCAN", "program": "our DFT code", "energy_above_hull_meV_per_atom": 34, "magnetic_order": "none"}, "notes_on_the_results": {"notes": ["By Löwdin's projections, Ni's d orbitals hold 8.93 electrons, and dxy + dx²−y² − (dxz + dyz)/2 − dz² is −0.10, with z along the axis of Vzz. These counts move charge from anions to cations, so they compare only between sites with like neighbours, and to about 0.03 electron. A positive imbalance makes Vzz more positive, but uneven p orbitals, which aren't counted, often outweigh it.", "At Pd, Te1 and Te2, a coarser mesh of k-points may change the gradient by up to a quarter, or by 0.04 × 10²¹ V/m² where it is small."]}, "run_times": {"this_property": ["Our DFT code, r²SCAN single point with electric field gradients, 2 runs (7 atoms): 10 s (1,323 k-points) and 18 s (2,560 k-points) on 16 vCPUs (AMD EPYC).", "Our DFT code, r²SCAN single point (7 atoms, 576 k-points): 17 s on 16 vCPUs (AMD EPYC).", "Together these used 12 vCPU-minutes."]}}